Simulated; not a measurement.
{"formula": "Mg5PdIn4", "space_group": "P4/mmm", "property": "electric field gradients and quadrupole couplings", "method": {"name": "r²SCAN", "program": "our DFT code", "known_error": "In our tests on 74 crystals, 83 quadrupole couplings of various elements lay typically 10% from the measured ones, and within 25% four times in five, though small ones can be far off."}, "notes": ["The gradients are for atoms at rest. Vzz is the tensor's principal value of largest size. A coupling is the size of eQVzz/h, for the isotope's tabulated quadrupole moment Q (Stone, IAEA, INDC(NDS)-0833, 2021). A site's number counts its element's sites in the structure's order.", "Spin–orbit coupling is left out, which can move the gradients at and beside In. In our tests it moved some heavy elements' by next to nothing, and Bi's in Bi₂Se₃ by over half.", "The gradient at Pd is what is left of large parts that cancel. In our repeats of gradients over 0.3 × 10²¹ V/m² that passed our other checks, our DFT code's and VASP's sizes differed by over a quarter at 3 of 36 sites of Pd and 12 of 55 of Pt."], "caution": "Some of these results are doubtful; see the notes after them.", "structure": {"cell": {"a": 3.201, "c": 20.718}, "sites": [["Mg", "1a", 0, 0, 0], ["Mg", "2g", 0, 0, 0.2128], ["Mg", "2g", 0, 0, 0.4256], ["Pd", "1d", 0.5, 0.5, 0.5], ["In", "2h", 0.5, 0.5, 0.1066], ["In", "2h", 0.5, 0.5, 0.3181]], "relaxed_in": "r²SCAN", "starting_structure": "a calculated one from the Alexandria database"}, "values": {"sites": {"Mg1": {"Vzz_1e21_V_per_m2": 0.19, "asymmetry": 0.0, "isotope": "25Mg", "quadrupole_coupling_size_MHz": 0.937, "highest_NQR_line_MHz": 0.281}, "Mg2": {"Vzz_1e21_V_per_m2": 0.17, "asymmetry": 0.0, "isotope": "25Mg", "quadrupole_coupling_size_MHz": 0.827, "highest_NQR_line_MHz": 0.248}, "Mg3": {"Vzz_1e21_V_per_m2": 0.24, "asymmetry": 0.0, "isotope": "25Mg", "quadrupole_coupling_size_MHz": 1.17, "highest_NQR_line_MHz": 0.351}, "Pd": {"Vzz_1e21_V_per_m2": 3.8, "asymmetry": 0.0, "isotope": "105Pd", "quadrupole_coupling_size_MHz": 60.7, "highest_NQR_line_MHz": 18.2}, "In1": {"Vzz_1e21_V_per_m2": -3.25, "asymmetry": 0.0, "Vzz_axis": "along c", "isotope": "115In", "quadrupole_coupling_size_MHz": 60.7, "highest_NQR_line_MHz": 10.1}, "In2": {"Vzz_1e21_V_per_m2": -3.21, "asymmetry": 0.0, "Vzz_axis": "along c", "isotope": "115In", "quadrupole_coupling_size_MHz": 59.8, "highest_NQR_line_MHz": 9.97}}}, "ground_state": {"method": "r²SCAN", "program": "our DFT code", "energy_above_hull_meV_per_atom": 11, "magnetic_order": "none"}, "notes_on_the_results": {"notes": ["By Löwdin's projections, In1's p orbital along the axis of Vzz holds 1.12 electrons, and the two across it 0.83 each on average; In2's p orbital along the axis of Vzz holds 1.15 electrons, and the two across it 0.83 each on average. These counts move charge from anions to cations, so they compare only between sites with like neighbours, and to about 0.03 electron. In our tests such counts followed large changes of a gradient, but not always those of about 10%.", "At Mg1, Mg2, Mg3 and Pd, a coarser mesh of k-points may change the gradient by up to a quarter, or by 0.04 × 10²¹ V/m² where it is small.", "The remaining notes are on the crystal's structure and ground state.", "The crystal's relaxation moved far from the starting structure."]}, "run_times": {"this_property": ["Our DFT code, r²SCAN single point with electric field gradients, 2 runs (10 atoms): 9 s (900 k-points) and 15 s (1,944 k-points) on 16 vCPUs (AMD EPYC).", "Our DFT code, r²SCAN single point (10 atoms, 484 k-points): 23 s on 4 vCPUs (AMD EPYC).", "Together these used 7.9 vCPU-minutes."]}}